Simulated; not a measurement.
{"formula": "Tm2Ti2O7", "space_group": "Fd-3m", "property": "point defect", "of": {"defect": "N on O's site", "site": ["O", "48f", 0.4176, 0.125, 0.125]}, "method": {"name": "HSE06 supercell at one k-point, with the atoms held where r²SCAN left them after a search in PBEsol, and corrected for its size", "program": "VASP 6.6.1, with our DFT code for the band gap and the permittivities, and pydefect 0.10.1 for the correction"}, "notes": ["Only the nearest neighbours are listed, so longer bonds may be left out.", "In such a compound of Ti, HSE06's gap may be too wide as well as too narrow, and the levels' depths err with it.", "The remaining notes are on the crystal's structure and ground state.", "A real form can lie above another if it is made at high pressure or temperature. DFT can also misrank two forms, as r²SCAN puts rutile above anatase, and hcp Co above bcc.", "Tm is calculated as trivalent, with its 4f electrons held in the core, so their moment and levels are left out. Its PAW file is pslibrary's, regenerated with an added f projector that was set by agreement with VASP.", "Tm's empty 4f level may really lie below the conduction band, and narrow the gap.", "The gap in r²SCAN is usually too narrow, unless a real 4f level lies inside it."], "caution": "Some of these results are doubtful; see the notes after them.", "values": {"host_band_gap_eV": 4.41, "stable_charges": null, "transition_levels": [{"charges": "+3/+2", "above_valence_band_eV": 1.83, "below_conduction_band_eV": 2.58}, {"charges": "+2/-1", "above_valence_band_eV": null, "below_conduction_band_eV": null}]}, "structure": {"origin_choice": 2, "cell": {"a": 9.996}, "sites": [["Tm", "16c", 0, 0, 0], ["Ti", "16d", 0.5, 0.5, 0.5], ["O", "8a", 0.125, 0.125, 0.125], ["O", "48f", 0.4176, 0.125, 0.125]], "relaxed_in": "r²SCAN", "starting_structure": "a calculated one from the Materials Project"}, "ground_state": {"method": "r²SCAN", "program": "our DFT code", "energy_above_hull_meV_per_atom": 16, "magnetic_order_without_4f_moments": "none"}, "notes_on_the_results": {"notes": ["Charges from +3 to −1 were calculated, in a supercell of 88 atoms whose images lie 10.0 Å apart. There, at one mean-value k-point, away from Γ, VASP relaxed 17 defect structures with PBEsol, and then, with r²SCAN, the best at each charge that the defect held. A relaxation stops, often at its first step in the second functional, once it is predicted to gain under 4 meV more in the first or 8 meV in the second, and that gain is counted. One that runs out of steps may have up to 50 meV left. The size correction (after Kumagai and Oba) uses a static permittivity of over 200. Of two sites it is on the one that is lowest at a charge of −1, by 0.54 eV in PBEsol. Its other charges were started only there, and on another site its levels may differ.", "VASP then ran HSE06 on five of the defect's structures and on the perfect cell, with the atoms held. Those are the states that were stable in r²SCAN or might become so, and the hybrid hasn't tested any other charge. The valence-band top is the perfect cell's highest level, moved by r²SCAN's step from its k-point to the true top, and the gap of 4.4 eV is HSE06's by our DFT code. The 4f electrons of Tm are held in the core, so any band edge, level or trapping that they would bring is left out.", "The study in r²SCAN has these doubts. The closed shell at a charge of +1 came out unstable beside a stable open one, from whose structure it wasn't started. So a lower form or spin of it may have been missed, and its energy and levels aren't settled. That charge may be the lowest in mid-gap, so the energy there isn't settled. The hybrid ran only on its structures, so a level beside a charge of +1 isn't settled here either.", "As the Fermi level rises through the gap, the defect's charge seems to go from +3 to +2, then −1. (+3/+2) lies 1.83 eV above the valence-band top and 2.58 eV below the conduction-band bottom. (+2/−1) isn't settled, and came out 2.35 eV above the valence-band top and 2.06 eV below the conduction-band bottom. It takes more than one electron at once (negative U), and there the charge +1 lies 0.38 eV higher and 0 lies 0.74 eV higher.", "Counting from the valence-band top, the study from r²SCAN's energies, in the same gap, has (+3/+2) at 1.55 eV; (+2/−1) at 2.22 eV. Not all of that study's levels are settled.", "At a charge of −1, it has 2 Ti at 1.87 Å and 2 Tm at 2.38 Å, where O had 2 Ti at 1.95 Å and 2 Tm at 2.43 Å. At a charge of +2, with one unpaired electron and 60% of the atoms' spin on one N, it has 1 O at 1.33 Å and 2 Ti at 2.03 to 2.09 Å, where O had 2 Ti at 1.95 Å and 2 Tm at 2.43 Å (of which 2 Tm are now 3.20 to 3.50 Å away), and lies 0.9 Å off the site, and one O atom has moved 1.3 Å towards the defect's site. At a charge of +3, it has 2 O at 1.43 Å, 1 Ti at 1.98 Å and 1 Tm at 2.36 Å, where O had 2 Ti at 1.95 Å and 2 Tm at 2.43 Å (of which 1 Tm is now 3.15 Å away and 1 Ti is now 3.21 Å away), and lies 1.2 Å off the site, and 2 O atoms have moved 1.0 to 1.2 Å towards the defect's site.", "At a charge of +3, HSE06 leaves a force of 0.8 eV/Å, net of any in the perfect cell, on an atom, so that state might gain up to some tenths of an eV by relaxing.", "The remaining notes are on the crystal's structure and ground state.", "The crystal lies 16 meV per atom above another structure of this formula, one from the Materials Project in space group P2_1."], "on_the_method": {"known_error": "Only two deep acceptors' levels were checked, which were 0.06 and 0.13 eV deeper than measured."}}, "run_times": {"this_property": ["Our DFT code, r²SCAN single point (22 atoms, 4×4×4 k-mesh): 8 s on 4 vCPUs (AMD EPYC).", "Our DFT code, HSE06 single point with band energies (22 atoms, 3×3×3 k-mesh, bands at 1 k-point): 32 s on 16 vCPUs (AMD EPYC).", "Our DFT code, r²SCAN single point with band energies (22 atoms, 4×4×4 k-mesh, bands at 4 k-points): 5 s on 4 vCPUs (AMD EPYC).", "Our DFT code, r²SCAN DFPT Γ-point phonons, permittivity and Born charges with their ground state (22 atoms, 4×4×4 k-mesh, 6×6×6 k-mesh for the field's response in a reduced basis): 6.0 min on 16 vCPUs (AMD EPYC).", "pydefect, finite-size charge corrections, 23 runs: 2 to 3 s each on 4 vCPUs, summing to 50 s.", "Its runs, timed or not, include those on the perfect crystal, and the semilocal search for the defect's structures."]}}